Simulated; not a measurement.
{"formula": "Ti3AuH3", "space_group": "Pm-3n", "property": "Bader charges", "method": {"name": "r²SCAN, with Bader's analysis of the density", "program": "our DFT code", "known_error": "In our tests on over 100 crystals, our DFT code's and VASP's mean charges of an element differed by 0.01 e in the median, and by about 0.3 e at most, in perchlorates, where our DFT code's match a calculation with all the electrons."}, "notes": ["A Bader charge is not an oxidation state: in a salt it's usually smaller, and in an alloy it also counts how the atoms share the space.", "Our own script averages the atoms' charges, and gives any maximum of the density on a bond between two like atoms of a non-metal or metalloid to those atoms.", "Electrons between the atoms, as in an electride, count as an atom's unless the density has a maximum there.", "The values leave out spin–orbit coupling."], "structure": {"cell": {"a": 5.269}, "sites": [["Ti", "6c", 0.25, 0, 0.5], ["Au", "2a", 0, 0, 0], ["H", "6d", 0.25, 0.5, 0]], "relaxed_in": "r²SCAN", "starting_structure": "a calculated one from the Materials Project"}, "values": {"mean_charges_e": {"Ti": 1.39, "Au": -1.99, "H": -0.72}, "mean_basin_volumes_Å3": {"Ti": 10.1, "Au": 27.1, "H": 5.2}}, "ground_state": {"method": "r²SCAN", "program": "our DFT code", "energy_above_hull_meV_per_atom": 0, "magnetic_order": "none"}, "run_times": {"this_property": ["Our DFT code, r²SCAN single point with Bader charges (14 atoms, 686 k-points): 17 s on 4 vCPUs (AMD EPYC)."]}}